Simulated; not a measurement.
{"property": "XPS core-level shifts at a defect", "host": "α-quartz SiO₂", "formula": "SiO2", "space_group": "P3_221", "defect": "Sb on a site of Si", "symbol": "Sb_Si(+1)", "charge": 1, "series": ["Core-level shifts of the host's atoms around a guest on a site of Si in α-quartz SiO₂"], "method": "Every value is calculated by DFT, and not measured, in the plane-wave PAW program VASP 6.6.1. The cell has 144 sites, on a lattice from r²SCAN in our DFT code, with one mean-value k-point, a cutoff of 410 eV and the PAW files O, Sb_d_GW and Si_GW. The start is the lowest state of this charge in an earlier search of many sites, shapes and spins, in r²SCAN and HSE06. Its relaxation is in the meta-GGA r²SCAN, as a closed shell. That state's bonds, charges and core levels are used to choose at most three atoms, within 5.5 Å of the defect. On that structure, r²SCAN, the screened hybrid HSE06 and the GGA PBEsol give each one's binding energy as the difference of two total energies (ΔSCF), without and with a whole core hole. Its electron leaves the cell, the valence electrons relax, and the atoms and the other core electrons are held. The hole has no spin, and there is no spin–orbit coupling. Such an energy holds a constant of the PAW file, so only its shift is given, from a reference in the same supercell. Our own code aligns each cell with the perfect one by its far atoms' core levels, and takes out the potential of a charged defect's images, as Kumagai and Oba's point charges (Phys. Rev. B 89, 195205) in the crystal's calculated static permittivity. Bader charges are from critic2, with the smooth valence density summed in the whole density's basins, so they can differ from all-electron ones. The warm-ups start from neutral atoms' density, which in a charged cell draws a harmless warning from VASP's mixer (BRMIX).", "definitions": "A positive shift is to a higher binding energy. It's that between two peaks of one sample, with one Fermi level, in the limit of few defects. A defect that moves the Fermi level also moves all the peaks together, which isn't counted. A charged defect's own potential is counted, with no screening by free carriers or by a nearby defect of the other sign. The initial-state part is from the Kohn–Sham core level in the ground state, and the screening part is the rest, which is negative where the electrons screen the hole better than at the reference. The final state is the one that an SCF with a closed shell reached, and there are no satellites, widths or intensities. Few atoms lie beside a dilute defect, so a shift doesn't show that its peak could be seen. A small v is a vacancy.", "lab_check": "This method missed its lab check, whose mark was a mean miss of 25%. On 36 shifts of a host's atom with one or two known bonds changed, r²SCAN's mean miss was 0.63 eV, or 56% of the measured shifts' mean size (59% in HSE06 and 52% in PBEsol). Of the 34 that were measured at 0.3 eV or more, it gave 33 the right sign and 1 almost no shift, but it gave the smaller shift of Si–H in silicon the wrong sign. All are lines of O, C, Si, Ge or As, so no metal's line was checked, and none was measured at a lone defect in a bulk crystal. They are of the same bond at a surface, at an interface or in a film, where its strain, screening and charge differ. Our shift was too large in 13 of the 14 where our defect was charged (mostly O–H), and too small in 15 of the 22 where it was neutral. On 6 shifts between two forms of a guest, mostly in heavily doped or implanted samples, r²SCAN's mean miss was 2.55 eV (89%), with every sign right. Most of that miss is from two shifts in SiO₂ between forms of opposite charge, which it made about 2.5 times too large.", "known_error": "In our tests in r²SCAN, a cell about twice as large moved 35 shifts at 16 charged defects by a mean 0.02 eV (1.5% of their mean size) and at most 0.08, and 12 shifts at 6 neutral ones by a mean 0.04 eV (6%) and at most 0.15, at a deep defect in silicon. A cutoff of 600 eV with harder PAW files for the light elements moved 20 shifts by a mean 0.01 eV (0.7%). Like atoms' core levels in the perfect cells differ by up to 0.04 eV, and mostly by under 0.01, so a shift of under 0.1 eV means little. Searching 47 defects again, with three times the random moves, found a state that was over 0.1 eV lower at 5 of their 154 stable charges (3%), all in oxides.", "notes": ["Sb's own line isn't given, as this defect is the reference for Sb's other forms in this crystal.", "In our tests on a few gas molecules, the frozen core of this PAW file for Si made Si 2p shifts about 10% larger than all-electron ΔSCF's in PySCF with bonds to F or Cl, and about 20% with bonds to O."], "lines": [{"line": "O 1s", "atom": "O3", "which": "the O whose bonds the defect changes most, or one of several such, which is on or near a site of its own, 1.9 Å from the nearest part of the defect", "neighbours_in_r²SCAN": "1 Si at 1.67 Å and 1 Sb at 1.85 Å", "Bader_charge_in_r²SCAN_e": -1.36, "against": "the line of O in the perfect crystal", "shift_eV": {"r²SCAN": 1.46, "HSE06": 1.55, "PBEsol": 1.4}, "agreement_between_methods": "The three methods agree on the sign. They span 0.15 eV, or 10% of their mean size.", "parts_in_r²SCAN_eV": {"initial_state": 2.21, "screening": -0.75}, "alignment_and_images_included_in_r²SCAN_eV": 0.77, "reference_sites_in_r²SCAN": [{"neighbours": "2 Si at 1.61 to 1.62 Å", "Bader_charge_e": -1.62}]}, {"line": "Si 2p", "atom": "Si6", "which": "of the Si at and around the defect, the one with the largest initial-state shift, which is on or near a site of its own, 3.2 Å from the nearest part of the defect", "neighbours_in_r²SCAN": "4 O at 1.60 to 1.67 Å", "Bader_charge_in_r²SCAN_e": 3.23, "against": "the line of Si in the perfect crystal", "shift_eV": {"r²SCAN": 1.01, "HSE06": 1.03, "PBEsol": 0.99}, "agreement_between_methods": "The three methods agree on the sign. They span 0.04 eV, or 4% of their mean size.", "parts_in_r²SCAN_eV": {"initial_state": 1.11, "screening": -0.1}, "alignment_and_images_included_in_r²SCAN_eV": 0.75, "reference_sites_in_r²SCAN": [{"neighbours": "4 O at 1.61 to 1.62 Å", "Bader_charge_e": 3.23}]}], "structure_in_r²SCAN": {"shape": "One Sb lies on a 4-fold site of Si, with 4 O at 1.85 to 1.86 Å.", "largest_force_eV_per_Å": 0.03, "triplet_above_the_closed_shell_at_this_structure_and_k_point_eV": 4.25, "nearest_and_most_shifted_atoms": {"columns": "atom, x, y and z (Å from the defect's middle), Bader charge (e), and initial-state shift (eV; O 1s and Si 2p) from its own site in the perfect crystal, or for one of the defect's own atoms from its reference", "rows": ["Sb1 0.000 0.000 0.000 +3.00 –", "O2 -0.594 1.624 -0.662 -1.36 +2.21", "O3 1.704 0.327 0.648 -1.36 +2.21", "O4 -0.042 -1.259 -1.369 -1.36 +2.21", "O5 -1.058 -0.664 1.378 -1.36 +2.20", "Si6 2.583 -0.353 1.889 +3.23 +1.11", "Si7 -2.600 -0.333 1.890 +3.23 +1.07", "Si8 1.017 -2.426 -1.884 +3.23 +1.07", "Si9 -1.619 2.060 -1.899 +3.23 +1.09", "O10 1.835 -1.690 2.370 -1.61 +1.04", "O11 -2.427 0.764 -2.390 -1.62 +1.02", "O12 -0.591 2.493 2.376 -1.62 +0.86", "O13 -3.452 0.158 0.614 -1.62 +1.00", "O14 1.874 -2.922 -0.614 -1.61 +0.98", "O15 2.485 0.734 -2.401 -1.62 +0.84", "O16 1.956 -1.768 -3.005 -1.61 +0.89"]}, "primitive_cell_Å": ["4.9192 0.0000 0.0000", "-2.4596 4.2602 0.0000", "0.0000 0.0000 5.4160"], "supercell_matrix": [[-2, 1, 0], [-2, -3, 0], [2, 1, 2]], "nearest_image_Å": 13}, "run_times": ["r²SCAN relaxation in VASP, with core levels and a triplet's single point (144 atoms): 1,331 s on 16 vCPUs (AMD EPYC).", "r²SCAN relaxation of the perfect cell in VASP, with core levels and Bader charges (144 atoms): 271 s on 16 vCPUs (Intel Xeon).", "r²SCAN single point in VASP, and its Bader charges in critic2, 2 runs (144 atoms): 191 to 197 s each on 16 vCPUs (AMD EPYC).", "r²SCAN single points without a core hole and with each, in VASP, from a semilocal warm-up, 3 runs (144 atoms): 248 to 504 s each on 16 vCPUs (AMD EPYC, Intel Xeon).", "HSE06 single point without a core hole, in VASP, from a semilocal warm-up, 2 runs (144 atoms): 608 to 1,414 s each on 16 vCPUs (AMD EPYC).", "HSE06 single point with a core hole, in VASP, from a semilocal warm-up, 4 runs (144 atoms): 949 to 1,345 s each on 16 vCPUs (AMD EPYC).", "PBEsol single points without a core hole and with each, in VASP, from a semilocal warm-up, 3 runs (144 atoms): 152 to 325 s each on 16 vCPUs (AMD EPYC).", "PBEsol single point without a core hole, in VASP, from a semilocal warm-up (144 atoms): 74 s on 16 vCPUs (Intel Xeon)."]}